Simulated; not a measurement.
{"formula": "Nb2AlC", "space_group": "P6_3/mmc", "property": "core-level shift in X-ray photoemission", "of": {"line": "C 1s", "reference": "graphite, in space group 194"}, "method": {"name": "r²SCAN without spin–orbit coupling, with a core electron lifted to the Fermi level on one atom in a supercell of 72 atoms, and the valence electrons relaxed (ΔSCF). Our own script subtracts the reference crystal's result", "program": "VASP 6.6.1", "known_error": "In our tests on 43 lines of metals it missed the measured shifts by 0.3 eV on average, and Pd's and Pt's in intermetallics were about 0.6 too high."}, "notes": ["A positive shift is a higher binding energy than the reference's. The initial-state part is from the level's depth in the ground state, and the screening part is positive where the hole is screened less well than in the reference. Satellites, vibrations and surfaces are left out.", "The level's depth is from the crystal's own cell, and the screening part from two runs of the supercell with the same settings, with the hole and without. There the hole's atom is a species of its own, and the others may have softer PAW files.", "The reference was calculated at its measured structure."], "structure": {"cell": {"a": 3.104, "c": 13.954}, "sites": [["Nb", "4f", "1/3", "2/3", 0.5894], ["Al", "2c", "1/3", "2/3", 0.25], ["C", "2a", 0, 0, 0]], "relaxed_in": "r²SCAN", "starting_structure": "a calculated one from the Materials Project"}, "values": {"binding_energy_from_the_fermi_level_eV": 282.87, "binding_energy_shift_eV": -1.53, "initial_state_part_eV": -0.35, "screening_part_eV": -1.17, "counted_from": "the Fermi level", "reference_counted_from": "the Fermi level"}, "ground_state": {"method": "r²SCAN", "program": "our DFT code", "energy_above_hull_meV_per_atom": 1, "magnetic_order": "none"}, "run_times": {"this_property": ["VASP, r²SCAN ground state with its core levels, 2 runs: 23 s (4 atoms, 7,290 k-points) and 76 s (8 atoms, 1,024 k-points) on 16 vCPUs (AMD EPYC).", "VASP, r²SCAN ΔSCF core-level binding energy from a ground state and a core-hole run, 2 runs (48 k-points): 6.3 min (96 atoms) and 18 min (72 atoms) on 16 vCPUs (AMD EPYC).", "Together these used 6.9 vCPU-hours.", "Its runs, timed or not, include those on its reference."]}}